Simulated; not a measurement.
{"formula": "Co3Te2Se2", "space_group": "C2/m", "property": "Bader charges", "method": {"name": "r²SCAN, with Bader's analysis of the density", "program": "our DFT code", "known_error": "In our tests on over 100 crystals, our DFT code's and VASP's mean charges of an element differed by 0.01 e in the median, and by about 0.3 e at most, in perchlorates, where our DFT code's match a calculation with all the electrons."}, "notes": ["Sites are numbered by element in the order of the structure's list, and are given only where an element's atoms differ by 0.05 e or more.", "A Bader charge is not an oxidation state: in a salt it's usually smaller, and in an alloy it also counts how the atoms share the space.", "Our own script averages the atoms' charges, and gives any maximum of the density on a bond between two like atoms of a non-metal or metalloid to those atoms.", "Electrons between the atoms, as in an electride, count as an atom's unless the density has a maximum there.", "The values leave out spin–orbit coupling.", "The remaining notes are on the crystal's structure and ground state.", "Without a U, r²SCAN can turn an insulating sulfide or selenide with moments into a metal, as r²SCAN did GaV₄S₈ in our tests, though most such metals had no gap in HSE06 either.", "r²SCAN can give a metal moments that are too large, or that the real one lacks, and can choose the wrong order."], "structure": {"cell": {"a": 12.206, "b": 3.792, "c": 6.382, "beta": 117.79}, "sites": [["Co", "2a", 0, 0, 0], ["Co", "4i", 0.2543, 0, 0.2308], ["Te", "4i", 0.3704, 0, 0.6928], ["Se", "4i", 0.1378, 0, 0.8155]], "relaxed_in": "r²SCAN", "starting_structure": "a calculated one from the Alexandria database"}, "values": {"mean_charges_e": {"Co": 0.41, "Te": -0.16, "Se": -0.45}, "charges_of_unlike_sites_e": {"Co1": 0.46, "Co2": 0.38}, "mean_basin_volumes_Å3": {"Co": 11.3, "Te": 25.9, "Se": 22.5}}, "ground_state": {"method": "r²SCAN", "program": "our DFT code", "energy_above_hull_meV_per_atom": 68, "magnetic_order": "antiferromagnetic"}, "run_times": {"this_property": ["Our DFT code, r²SCAN single point with Bader charges (14 atoms, 384 k-points, spin-polarised): 91 s on 16 vCPUs (AMD EPYC)."]}}